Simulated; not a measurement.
{"formula": "Na(N2H4)2(BH4)", "space_group": "Cc", "property": "phonon spectrum", "method": {"name": "harmonic phonons by finite displacements in r²SCAN", "program": "Our DFT code for the forces and phonopy 4.13 for the dynamical matrices, with our own scripts for the force constants, their interpolation and the sums", "known_error": "In our tests of r²SCAN, 11 of 136 crystals with a measured structure had an imaginary mode, and in 7 crystals whose lowest mode was at 20i to 73i cm⁻¹, VASP's lay within 9 cm⁻¹ of it. Those tests had phonopy's usual interpolation, and not this one, which hasn't been tested against measurement. It's least sure for the softest sound waves, which it can make too stiff or too soft, above all in layers, chains or molecules."}, "notes": ["The force constants are from frozen waves at 6 distinct wavevectors, on a superlattice that is at least 12 Å across.", "The LO–TO splitting is from Born charges and ε∞ found by perturbation theory in our DFT code with r²SCAN.", "The optical frequencies at Γ are without the shift of the longitudinal modes.", "The zone's boundary is listed only where a wave doubles the cell.", "A negative frequency is an imaginary one.", "Wavevectors q are in the reciprocal axes of the conventional cell. After ≡ comes the shortest equivalent one.", "The remaining notes are on the crystal's structure and ground state.", "The gap in r²SCAN is typically 20 to 30% too narrow, by our tests."], "caution": "Some of these results are doubtful; see the notes after them.", "values": {"has_imaginary_modes": true, "most_imaginary_frequency_cm-1": -69, "most_imaginary_at": "q = (1, 0, 1/2) ≡ (0, 1, 1/2)", "highest_frequency_cm-1": 3502, "optical_frequencies_at_gamma_cm-1": [68, 72, 79, 86, 87, 94, 111, 114, 119, 123, 131, 138, 146, 157, 157, 162, 165, 172, 176, 182, 190, 194, 207, 212, 216, 217, 223, 232, 234, 238, 244, 278, 280, 295, 313, 330, 332, 386, 410, 427, 453, 495, 526, 892, 893, 906, 912, 1077, 1079, 1081, 1088, 1088, 1112, 1113, 1115, 1126, 1129, 1133, 1141, 1161, 1170, 1223, 1224, 1257, 1258, 1337, 1340, 1348, 1351, 1353, 1356, 1366, 1374, 1642, 1646, 1656, 1662, 1675, 1677, 1682, 1703, 2339, 2346, 2367, 2376, 2383, 2385, 2457, 2458, 3403, 3404, 3410, 3410, 3416, 3417, 3421, 3421, 3483, 3484, 3487, 3487, 3489, 3489, 3500, 3500], "highest_longitudinal_frequency_at_gamma_cm-1": 3502, "frequencies_at_zone_boundary_cm-1": {"q = (1, 0, 1/2) ≡ (0, 1, 1/2)": [-69, -69, 59, 59, 72, 72, 87, 87, 97, 97, 117, 117, 124, 124, 134, 134, 143, 143, 160, 160, 183, 183, 187, 187, 205, 205, 210, 210, 228, 228, 235, 235, 243, 243, 294, 294, 321, 321, 330, 330, 388, 388, 459, 459, 500, 500, 894, 894, 903, 903, 1081, 1081, 1087, 1087, 1098, 1098, 1113, 1113, 1125, 1125, 1150, 1150, 1160, 1160, 1223, 1223, 1258, 1258, 1339, 1339, 1349, 1349, 1356, 1356, 1370, 1370, 1648, 1648, 1663, 1663, 1676, 1676, 1689, 1689, 2343, 2343, 2373, 2373, 2387, 2387, 2461, 2461, 3404, 3404, 3409, 3409, 3417, 3417, 3421, 3421, 3484, 3484, 3488, 3488, 3490, 3490, 3502, 3502], "q = (1, 0, 0) ≡ (0, 1, 0)": [-64, -51, 30, 58, 60, 74, 79, 93, 95, 96, 103, 112, 114, 122, 139, 148, 150, 151, 151, 161, 175, 175, 186, 193, 204, 210, 212, 223, 226, 228, 230, 235, 238, 249, 291, 297, 308, 322, 325, 353, 392, 400, 443, 471, 484, 505, 891, 897, 898, 912, 1080, 1080, 1088, 1088, 1102, 1108, 1110, 1112, 1119, 1120, 1141, 1149, 1163, 1166, 1222, 1224, 1258, 1258, 1336, 1340, 1348, 1351, 1354, 1356, 1370, 1372, 1646, 1656, 1658, 1660, 1672, 1679, 1689, 1695, 2340, 2346, 2367, 2378, 2386, 2389, 2459, 2465, 3403, 3404, 3408, 3409, 3417, 3417, 3421, 3421, 3484, 3484, 3488, 3488, 3489, 3490, 3502, 3502], "q = (1/2, 1/2, 1/2)": [-37, 24, 51, 63, 68, 73, 80, 86, 97, 110, 113, 117, 118, 126, 129, 144, 148, 152, 158, 162, 169, 179, 185, 196, 199, 203, 208, 212, 219, 222, 234, 238, 244, 252, 280, 292, 321, 327, 337, 353, 364, 389, 451, 473, 500, 509, 895, 897, 904, 906, 1080, 1081, 1087, 1088, 1091, 1102, 1111, 1115, 1120, 1131, 1146, 1150, 1159, 1160, 1222, 1223, 1258, 1258, 1341, 1341, 1347, 1348, 1354, 1356, 1370, 1371, 1639, 1649, 1657, 1665, 1668, 1675, 1691, 1703, 2341, 2348, 2369, 2375, 2384, 2393, 2459, 2463, 3403, 3404, 3408, 3409, 3416, 3417, 3420, 3421, 3483, 3485, 3487, 3489, 3491, 3492, 3500, 3502], "q = (1/2, 1/2, 0)": [-33, 26, 54, 58, 64, 77, 86, 91, 96, 104, 112, 115, 122, 128, 133, 140, 143, 151, 157, 172, 174, 180, 186, 190, 194, 202, 205, 212, 219, 226, 234, 240, 246, 248, 279, 291, 322, 326, 332, 356, 359, 400, 453, 482, 488, 509, 889, 901, 904, 910, 1080, 1081, 1087, 1089, 1091, 1102, 1106, 1117, 1120, 1137, 1144, 1149, 1152, 1165, 1222, 1223, 1258, 1258, 1340, 1343, 1348, 1349, 1352, 1356, 1368, 1372, 1638, 1651, 1658, 1664, 1669, 1681, 1685, 1699, 2345, 2346, 2371, 2371, 2385, 2391, 2459, 2463, 3403, 3404, 3408, 3409, 3417, 3417, 3420, 3421, 3483, 3485, 3487, 3488, 3491, 3492, 3500, 3502], "q = (0, 0, 1/2)": [37, 37, 46, 46, 76, 76, 90, 90, 102, 102, 114, 114, 132, 132, 145, 145, 158, 158, 160, 160, 175, 175, 189, 189, 207, 207, 216, 216, 226, 226, 230, 230, 247, 247, 281, 281, 302, 302, 328, 328, 396, 396, 440, 440, 514, 514, 892, 892, 910, 910, 1079, 1079, 1088, 1088, 1104, 1104, 1115, 1115, 1129, 1129, 1136, 1136, 1166, 1166, 1223, 1223, 1258, 1258, 1339, 1339, 1348, 1348, 1356, 1356, 1369, 1369, 1644, 1644, 1660, 1660, 1674, 1674, 1695, 1695, 2344, 2344, 2375, 2375, 2386, 2386, 2457, 2457, 3403, 3403, 3410, 3410, 3417, 3417, 3421, 3421, 3484, 3484, 3487, 3487, 3489, 3489, 3500, 3500]}, "dispersion_cm-1": {"(ζ, 0, 0)": {"ζ = 0": [0, 0, 0, 68, 73, 79, 87, 88, 94, 111, 115, 120, 123, 136, 138, 146, 157, "…", 3488, 3489, 3491, 3500, 3500], "ζ = 1/2*": [-18, 17, 52, 67, 71, 77, 86, 88, 96, 104, 110, 115, 125, 126, 136, "…", 3488, 3491, 3492, 3501, 3501], "ζ = 11/12*": [-64, -49, 33, 60, 60, 75, 79, 91, 96, 97, 104, 113, 115, 123, 139, "…", 3488, 3490, 3490, 3501, 3502], "ζ = 1": [-64, -51, 30, 58, 60, 74, 79, 93, 95, 96, 103, 112, 114, 122, 139, "…", 3488, 3489, 3490, 3501, 3502]}, "(0, ζ, 0)": {"ζ = 0": [0, 0, 0, 69, 72, 79, 86, 87, 94, 111, 114, 119, 124, 131, 140, 147, 157, "…", 3488, 3489, 3489, 3500, 3502], "ζ = 1/2*": [16, 27, 41, 50, 64, 72, 78, 89, 93, 97, 109, 109, 121, 125, 135, "…", 3488, 3489, 3490, 3500, 3502], "ζ = 1": [-64, -51, 30, 58, 60, 74, 79, 93, 95, 96, 103, 112, 114, 122, 139, "…", 3488, 3489, 3490, 3501, 3502]}, "(0, 0, ζ)": {"ζ = 0": [0, 0, 0, 68, 72, 79, 87, 91, 97, 111, 117, 119, 123, 138, 146, 149, 157, "…", 3487, 3489, 3489, 3500, 3500], "ζ = 1/4*": [20, 21, 46, 59, 63, 78, 84, 93, 107, 111, 113, 116, 122, 138, 145, "…", 3487, 3489, 3489, 3500, 3500], "ζ = 1/2": [37, 37, 46, 46, 76, 76, 90, 90, 102, 102, 114, 114, 132, 132, 145, 145, 158, 158, 160, 160, 175, 175, 189, 189, 207, 207, 216, 216, 226, 226, "…", 3421, 3421, 3484, 3484, 3487, 3487, 3489, 3489, 3500, 3500]}}, "density_of_states": {"bin_width_cm-1": 200, "percent_of_modes": [22, 16, 4, 0, 4, 13, 11, 0, 7, 0, 0, 6, 2, 0, 0, 0, 0, 15], "percent_imaginary": 0.9}, "mean_frequency_cm-1": null, "zero_point_energy_meV_per_atom": null, "vibrational_entropy_J_per_K_mol_atoms": null, "isochoric_heat_capacity_J_per_K_mol_atoms": null}, "structure": {"cell": {"a": 6.333, "b": 11.392, "c": 8.457, "beta": 101.6}, "sites": [["Na", "4a", 0, 0.077, 0.0011], ["B", "4a", 0.2232, 0.2515, 0.2496], ["N", "4a", 0.1973, 0.0924, 0.6558], ["N", "4a", 0.2127, 0.434, 0.668], ["N", "4a", 0.2918, 0.4086, 0.837], ["N", "4a", 0.2856, 0.0778, 0.8261], ["H", "4a", 0.0664, 0.2671, 0.14], ["H", "4a", 0.0751, 0.3874, 0.628], ["H", "4a", 0.0739, 0.1505, 0.6486], ["H", "4a", 0.1716, 0.373, 0.8855], ["H", "4a", 0.1712, 0.4797, 0.1619], ["H", "4a", 0.1683, 0.2473, 0.3803], ["H", "4a", 0.3085, 0.1323, 0.6023], ["H", "4a", 0.3119, 0.1597, 0.2255], ["H", "4a", 0.3362, 0.007, 0.3398], ["H", "4a", 0.3474, 0.3331, 0.2513], ["H", "4a", 0.405, 0.3448, 0.8411], ["H", "4a", 0.4192, 0.1293, 0.8564]], "relaxed_in": "r²SCAN", "starting_structure": "a calculated one from the Materials Cloud three-dimensional crystals database, as copied in the data set Massive Atomic Diversity"}, "ground_state": {"method": "r²SCAN", "program": "our DFT code", "energy_above_hull_meV_per_atom": 227, "magnetic_order": "none"}, "notes_on_the_results": {"notes": ["For the interpolation, each force constant, apart from the dipoles' part, which is summed by Ewald's method, is shared among its pair's periodic images, with weights that fall as the seventh power of their distance, and the shares are then adjusted to meet Born and Huang's conditions of rotational invariance and zero stress. That leaves the modes at the superlattice's own wavevectors as they were calculated.", "There are imaginary modes at 4 of the 6 wavevectors that were calculated. The lowest calculated mode is 69i cm⁻¹ at q = (1, 0, 1/2) ≡ (0, 1, 1/2). It has 54% of its kinetic energy on N and 41% on H. H moves furthest. So the crystal would distort at 0 K, unless zero-point motion prevents it. Heat can make such a structure stable, which harmonic phonons can't show.", "The sums over the modes don't count as values, since they need every mode to be real. With every imaginary mode, which is 0.8% of all, taken as a real one of the same size, the sums over the zone give a mean frequency of 1225 cm⁻¹, a zero-point energy of 227.9 meV per atom, and at 298 K an entropy of 13.4 and a heat capacity of 10.5 J/(K·mol of atoms). The lowest gap in the spectrum runs from 252 to 278 cm⁻¹.", "The dispersion's lines are in the reciprocal axes of the conventional cell, and run from Γ up to the wave that doubles the primitive cell. A point with * is interpolated, which is least sure for the lowest branches, and can make a real mode imaginary, or an imaginary one real. At ζ = 0 the longitudinal modes have their shift for that direction. Only the lowest and the highest modes are listed, and … stands for the rest."]}, "run_times": {"this_property": ["Our DFT code, r²SCAN single point (36 atoms, 40 k-points): 38 s on 4 vCPUs (Intel Xeon).", "Our DFT code, r²SCAN single point, 488 runs: from 4 s (36 atoms, 40 k-points) to 29 s (72 atoms, 20 k-points) on 16 vCPUs, summing to 1.8 h.", "Our DFT code, r²SCAN DFPT permittivity and Born charges with their ground state (36 atoms, 30 k-points, further k-points of its own for the field's response): 12 s on 16 vCPUs (Intel Xeon).", "phonopy, phonon spectrum and thermal properties from given force constants (36 atoms): 30 s on 4 vCPUs (AMD EPYC).", "phonopy, phonon spectrum and thermal properties from given force constants (36 atoms): 4.3 min on 1 vCPU (Intel Xeon).", "phonopy, phonon density of states from given force constants (36 atoms): 89 s on 1 vCPU (Intel Xeon).", "phonopy, phonon dispersion from given force constants (36 atoms): 2 s on 1 vCPU (Intel Xeon).", "Together these used 30 vCPU-hours."]}}